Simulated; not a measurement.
{"formula": "Ti2GeH", "space_group": "I4/mcm", "property": "plasma frequency and Fermi velocity", "method": {"name": "r²SCAN", "program": "The DFT code and BoltzTraP2 26.3.1", "known_error": "In our tests on 28 metals, its plasma frequencies missed the measured ones by 13% in the median and were mostly too high, most of all in the magnets Fe and FeSn, at 1.7 and 2.6 times the measured."}, "notes": ["BoltzTraP2 interpolated the bands from 196 irreducible k-points. The sums over the Fermi surface are at 300 K, without spin–orbit coupling. The plasma frequency is Drude's, unscreened. All electrons are taken to have one mean free path λ, which isn't calculated. Correlations that make electrons heavier are left out."], "values": {"plasma_frequency_eV": 3.28, "rms_fermi_velocity_1e5_m_per_s": 3.4, "resistivity_times_mean_free_path_1e-16_ohm_m2": 16.0, "lowest_plasma_frequency_eV": 1.9, "highest_plasma_frequency_eV": 5.0, "resistivity_times_mean_free_path_along_best_axis_1e-16_ohm_m2": 7.18, "resistivity_times_mean_free_path_along_worst_axis_1e-16_ohm_m2": 41.3}, "structure": {"cell": {"a": 6.188, "c": 5.222}, "sites": [["Ti", "8h", 0.1587, 0.6587, 0], ["Ge", "4a", 0, 0, 0.25], ["H", "4b", 0, 0.5, 0.25]], "relaxed_in": "r²SCAN", "starting_structure": "a calculated one, made by putting other elements into a structure from the Materials Project or the Crystallography Open Database and relaxing it with the learned potential PET-OMat"}, "ground_state": {"method": "r²SCAN", "program": "dft", "energy_above_hull_meV_per_atom": 0, "magnetic_order": "none"}, "notes_on_the_results": {"notes": ["The plasma frequency is 1.90 eV in the ab plane and 5.00 along c, with a root mean square of 3.28. On their own k-mesh, these sums have 0.44 states per eV and atom at the Fermi level.", "The resistivity times λ is 41.3 × 10⁻¹⁶ Ω m² in the ab plane and 7.18 along c, with a harmonic mean of 16.0."]}, "run_times": {"this_property": ["r²SCAN single point with band energies, 2 runs (8 atoms, 8×8×8 k-mesh): 10 s (bands at 75 k-points) and 15 s (bands at 196 k-points) on 4 vCPUs (Intel Xeon).", "r²SCAN single point with band energies (8 atoms, 8×8×8 k-mesh, bands at 320 k-points): 7 s on 16 vCPUs (Intel Xeon).", "BoltzTraP2, band interpolation and Boltzmann transport, 2 runs (8 atoms): 4 s (5 bands, 75 irreducible k-points) and 4 s (7 bands, 196 irreducible k-points) on 4 vCPUs (Intel Xeon).", "Together these used 4.1 vCPU-minutes."]}}